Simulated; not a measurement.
{"formula": "Ti2Mn2RhIrGa2", "space_group": "P-4m2", "property": "Mössbauer parameters", "of": {"nucleus": "193Ir"}, "method": {"name": "r²SCAN", "program": "dft", "known_error": "These runs use the DFT code's usual PAW data, as the ground state did."}, "notes": ["The hyperfine field rests on the calculated magnetic order, leaves out its orbital and dipolar parts, which can be as large, and isn't given as a value. It has hardly been tested at this nucleus, and may be several times off.", "Spin–orbit coupling is left out, which can move the gradients at and beside Ir. In our tests it moved some heavy elements' by next to nothing, and Bi's in Bi₂Se₃ by over half.", "The gradients are those of the magnetic state, whose order, uneven filling of the orbitals or slight distortion can give a site a gradient or an asymmetry that the structure's symmetry forbids.", "The remaining notes are on the crystal's structure and ground state.", "r²SCAN can choose the wrong magnetic order, or give one to a crystal that really has none."], "caution": "The crystal's structure or ground state is in some doubt; see the notes after the results.", "structure": {"cell": {"a": 4.432, "c": 5.847}, "sites": [["Ti", "2g", 0, 0.5, 0.2503], ["Mn", "1a", 0, 0, 0], ["Mn", "1c", 0.5, 0.5, 0.5], ["Rh", "1b", 0.5, 0.5, 0], ["Ir", "1d", 0, 0, 0.5], ["Ga", "2g", 0, 0.5, 0.7524]], "relaxed_in": "r²SCAN", "starting_structure": "a calculated one from the Open Quantum Materials Database"}, "values": {"sites": {"Ir": {"isomer_shift_mm_per_s": 0.66, "quadrupole_splitting_mm_per_s": -0.19, "Vzz_1e21_V_per_m2": -1.25, "asymmetry": 0, "Vzz_axis": "along c (towards a neighbouring Mn)", "contact_hyperfine_field_T": null}}}, "ground_state": {"method": "r²SCAN", "program": "dft", "energy_above_hull_meV_per_atom": 44, "magnetic_order": "antiferromagnetic"}, "notes_on_the_results": {"notes": ["The parameters are for atoms at rest. Velocities are for the γ ray of 73 keV. The splitting has the sign of eQVzz, for the ground level's tabulated quadrupole moment Q of +751 mb (Stone, IAEA, INDC(NDS)-0833, 2021).", "At Ir the calculation gives a contact hyperfine field of zero.", "By Löwdin's projections in the DFT code, Ir's d orbitals hold 8.03 electrons, and dxy + dx²−y² − (dxz + dyz)/2 − dz² is +0.02, with z along the axis of Vzz. These counts move charge from anions to cations, so they compare only between sites with like neighbours, and to about 0.03 electron. A positive imbalance makes Vzz more positive, but uneven p orbitals, which aren't counted, often outweigh it.", "The isomer shift is against Ir metal, from the density at the nucleus by a straight line that is fitted to the measured shifts of 7 sites. So few sites make the known error itself unsure, and five of them are complex ions, which we calculated in salts of our own choice.", "The remaining notes are on the crystal's structure and ground state.", "Calculated moments can open a gap as narrow as this crystal's in one that is really a metal, as r²SCAN's do in TaSe₂, though a real gap may also be wider."]}, "run_times": {"this_property": ["r²SCAN single point with electric field gradients (16 atoms, 400 k-points, spin-polarised): 3.7 min on 4 vCPUs (Intel Xeon).", "r²SCAN single point (16 atoms, 400 k-points, spin-polarised): 60 s on 16 vCPUs (AMD EPYC).", "Together these used 31 vCPU-minutes."]}}